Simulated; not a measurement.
{"formula": "Ba2HfS4", "space_group": "I4/mmm", "property": "spin–orbit splittings at the band edges", "method": {"name": "r²SCAN with spin–orbit coupling", "program": "dft", "known_error": "In our tests on 11 semiconductors with no atom heavier than tellurium, r²SCAN's split-off energies were typically 5% under the measured ones (in Carrier and Wei, arXiv:cond-mat/0403409), while its gaps are usually too narrow, and its spin splittings have had only one test against measurement (Sakano et al., arXiv:1205.3005)."}, "notes": ["The bands, and so the gap, were made self-consistent with spin–orbit coupling, with no atom moved.", "The crystal has an inversion, which with time reversal keeps every level twofold, so no band's spins are split.", "Coordinates of k are in the reciprocal axes of the conventional cell.", "The remaining notes are on the crystal's structure and ground state.", "The gap in r²SCAN+rVV10 is typically 20 to 30% too narrow, by our tests."], "values": {"r²SCAN_gap_without_the_coupling_eV": 1.15, "r²SCAN_gap_with_the_coupling_eV": 1.15, "valence_top_at": "zone-boundary point k = (0.5, 0.5, 0)", "conduction_bottom_at": "Γ", "valence_spin_splitting_meV": 0, "valence_spin_splitting_coefficient_α_eV_Å": 0, "conduction_spin_splitting_meV": 0, "conduction_spin_splitting_coefficient_α_eV_Å": 0}, "structure": {"cell": {"a": 4.925, "c": 15.732}, "sites": [["Ba", "4e", 0, 0, 0.3579], ["Hf", "2a", 0, 0, 0], ["S", "4c", 0, 0.5, 0], ["S", "4e", 0, 0, 0.1625]], "relaxed_in": "r²SCAN+rVV10", "starting_structure": "a calculated one from the Materials Project"}, "ground_state": {"method": "r²SCAN+rVV10", "program": "dft", "energy_above_hull_meV_per_atom": 1, "magnetic_order": "none"}, "notes_on_the_results": {"notes": ["Without the coupling, neither edge is a threefold level that lies clear of the other bands, so no split-off energy is given."]}, "run_times": {"this_property": ["r²SCAN single point, 2 runs (7 atoms): 3 s (243 k-points) and 7 s (75 k-points) on 4 vCPUs.", "r²SCAN single point with band energies, 4 runs (7 atoms, 75 k-points): from 2 s (bands at 11 k-points) to 4 s (bands at 39 k-points) on 4 vCPUs (AMD EPYC), summing to 12 s.", "r²SCAN+SOC single point with band energies (7 atoms, 75 k-points, with a search for the band edges): 38 s on 16 vCPUs (AMD EPYC).", "Together these used 12 vCPU-minutes."]}}